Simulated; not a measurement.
{"formula": "Al4CO4", "space_group": "Cmc2_1", "property": "point defect", "of": {"defect": "O vacancy", "site": ["O", "4a", 0, 0.1952, 0.8448]}, "method": {"name": "DD-RSH-CAM supercell at one k-point, with the atoms held where r²SCAN left them after a search in PBEsol, and corrected for its size", "program": "VASP 6.6.1, with our DFT code for the band gap and the permittivities, and pydefect 0.10.1 for the correction", "known_error": "Seven anion vacancies' levels were 0.2 eV from measured ones on average."}, "notes": ["In our tests on nine oxides of Zn, Cd or main-group metals, DD-RSH-CAM's gap was always wider than the measured one, by 0.7 eV on average. So this gap may be too wide, and levels may lie nearer one edge or both than is given.", "The remaining notes are on the crystal's structure and ground state.", "The gap in r²SCAN is typically 20 to 30% too narrow, by our tests."], "structure": {"cell": {"a": 5.738, "b": 8.539, "c": 9.095}, "sites": [["Al", "4a", 0, 0.0619, 0], ["Al", "4a", 0, 0.3986, 0.0804], ["Al", "8b", 0.2288, 0.3359, 0.7904], ["C", "4a", 0, 0.1952, 0.1747], ["O", "4a", 0, 0.1952, 0.8448], ["O", "4a", 0, 0.4418, 0.7008], ["O", "8b", 0.2449, 0.0652, 0.4661]], "relaxed_in": "r²SCAN", "starting_structure": "a measured one from the Crystallography Open Database"}, "values": {"host_band_gap_eV": 6.71, "stable_charges": [2, 1, 0, -1], "transition_levels": [{"charges": "+2/+1", "above_valence_band_eV": 2.98, "below_conduction_band_eV": 3.73}, {"charges": "+1/0", "above_valence_band_eV": 3.26, "below_conduction_band_eV": 3.46}, {"charges": "0/-1", "above_valence_band_eV": 6.23, "below_conduction_band_eV": 0.49}]}, "ground_state": {"method": "r²SCAN", "program": "our DFT code", "energy_above_hull_meV_per_atom": 0, "magnetic_order": "none"}, "notes_on_the_results": {"notes": ["Charges from +2 to −2 were calculated, in a supercell of 72 atoms whose images lie 10.3 Å apart. There, at one mean-value k-point, away from Γ, VASP relaxed 13 defect structures with PBEsol, and then, with r²SCAN, the best at each charge that the defect held. A relaxation stops, often at its first step in the second functional, once it is predicted to gain under 4 meV more in the first or 8 meV in the second, and that gain is counted. One that runs out of steps may have up to 50 meV left. The size correction (after Kumagai and Oba) uses a static permittivity of 5.7 to 6.3 by axis. Of three sites it is on the one that is lowest at a charge of +2, by 0.14 and 0.47 eV in PBEsol. Its other charges were started only there, and on another site its levels may differ.", "VASP then ran DD-RSH-CAM on five of the defect's structures and on the perfect cell, with the atoms held. Those are the states that were stable in r²SCAN or might become so, and the hybrid hasn't tested any other charge. The valence-band top is the perfect cell's highest level, moved by r²SCAN's step from its k-point to the true top, and the gap of 6.7 eV is DD-RSH-CAM's by our DFT code. DD-RSH-CAM's share of exact exchange falls from 100% at short range to 32% at long range, which is the inverse of the crystal's electronic permittivity, and is half way between at 0.4 Å.", "As the Fermi level rises through the gap, the defect's charge goes from +2 to +1, then 0, then −1. (+2/+1) lies 2.98 eV above the valence-band top and 3.73 eV below the conduction-band bottom. (+1/0) lies 3.26 eV above the valence-band top and 3.46 eV below the conduction-band bottom. (0/−1) lies 6.23 eV above the valence-band top and 0.49 eV below the conduction-band bottom.", "Counting from the valence-band top, the study from r²SCAN's energies, in HSE06's gap of 5.2 eV, has (+2/+1) at 1.94 eV; (+1/0) at 2.27 eV; (0/−1) at 5.10 eV. That puts (+2/+1) 3.25 eV, (+1/0) 2.92 eV and (0/−1) 0.09 eV below HSE06's conduction-band bottom.", "At a charge of +2, its 3 nearest Al (at first 1.81 to 1.85 Å away) move about 0.5 Å outwards. At a charge of +1, with one unpaired electron, its 3 nearest Al (at first 1.81 to 1.85 Å away) move about 0.15 Å outwards. At a charge of 0, its 3 nearest Al (at first 1.81 to 1.85 Å away) move about 0.1 Å inwards. At a charge of −1, with one unpaired electron and 47% of the atoms' spin on two Al, its 3 nearest Al (at first 1.81 to 1.85 Å away) move about 0.15 Å inwards."]}, "run_times": {"this_property": ["Our DFT code, r²SCAN DFPT permittivity and Born charges with their ground state (18 atoms, 48 k-points, further k-points of its own for the field's response): 12 s on 16 vCPUs (AMD EPYC).", "Our DFT code, RPA@r²SCAN dielectric matrix at one q-point with its ground state (18 atoms, 3 k-points, 929 empty bands, 150 eV screening cutoff): 20 s on 16 vCPUs (AMD EPYC).", "Our DFT code, DD-RSH-CAM single point (18 atoms, 32 k-points): 37 s on 16 vCPUs (AMD EPYC).", "Our DFT code, DD-RSH-CAM's screened stand-in single point with band energies (18 atoms, 32 k-points, bands at 2 k-points): 44 s on 16 vCPUs (AMD EPYC).", "Our DFT code, r²SCAN single point (18 atoms, 48 k-points): 21 s on 4 vCPUs (Intel Xeon).", "Our DFT code, HSE06 single point with band energies (18 atoms, 32 k-points, bands at 2 k-points): 55 s on 16 vCPUs (Intel Xeon).", "Our DFT code, r²SCAN single point with band energies (18 atoms, 108 k-points, bands at 4 k-points): 9 s on 4 vCPUs (AMD EPYC).", "Our DFT code, r²SCAN DFPT Γ-point phonons, permittivity and Born charges with their ground state (18 atoms, 48 k-points, further k-points of its own for the field's response): 18 s on 16 vCPUs (AMD EPYC).", "pydefect, finite-size charge corrections, 19 runs: 2 to 3 s each on 4 vCPUs, summing to 42 s.", "Its runs, timed or not, include those on the perfect crystal, and the semilocal search for the defect's structures."]}}